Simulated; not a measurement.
{"formula": "Ba5Sb2", "space_group": "C2/c", "property": "effective masses", "method": {"name": "r²SCAN+rVV10 without spin–orbit coupling or phonons, as the bare bands' conductivity masses, averaged over each edge's carriers at 300 K", "program": "The DFT code and BoltzTraP2 26.3.1", "known_error": "We have no test on magnets, whose masses depend strongly on the functional."}, "notes": ["A carrier's mass is the harmonic mean over directions.", "The distance to the next band is the least at one k-point, among the states within 0.1 eV of the edge.", "A density-of-states mass is that of one band with both spins which would hold as many carriers.", "The moments are held in their order, which a real crystal may have lost at 300 K. Another order, even of nearly the same energy, can halve or double a heavy mass.", "Coordinates of k are in the reciprocal axes of the conventional cell.", "The remaining notes are on the crystal's structure and ground state.", "r²SCAN+rVV10 can choose the wrong magnetic order, or give one to a crystal that really has none."], "caution": "The crystal's structure or ground state is in some doubt; see the notes after the results.", "values": {"electron_mass_mₑ": 1.5, "electron_masses_by_direction_mₑ": {"at 2° from a": 1.1, "at 2° from the normal to the ab plane": 1.8, "along b": 2.0}, "electron_density_of_states_mass_mₑ": 2.1, "effective_density_of_conduction_states_at_300_K_per_cm3": 7.8e+19, "conduction_bottom_at": "near k = (0.25, 0, −0.47)", "distance_to_the_next_conduction_band_of_its_spin_eV": 0.0, "distance_to_the_conduction_bottom_of_the_other_spin_eV": 0.03, "hole_mass_mₑ": 1.4, "hole_masses_by_direction_mₑ": {"at 4° from [101]": 1.0, "along b": 1.5, "at 24° from c": 1.8}, "hole_density_of_states_mass_mₑ": 1.9, "effective_density_of_valence_states_at_300_K_per_cm3": 6.7e+19, "valence_top_at": "near k = (0.12, 0.15, −0.28)", "distance_to_the_next_valence_band_of_its_spin_eV": 0.0, "distance_to_the_valence_top_of_the_other_spin_eV": 0.09}, "structure": {"cell": {"a": 18.626, "b": 7.759, "c": 9.26, "beta": 97.64}, "sites": [["Ba", "4e", 0, 0.1036, 0.25], ["Ba", "8f", 0.088, 0.3864, 0.9247], ["Ba", "8f", 0.2219, 0.0828, 0.3206], ["Sb", "8f", 0.1067, 0.1888, 0.5869]], "relaxed_in": "r²SCAN+rVV10", "starting_structure": "a calculated one from the Alexandria database"}, "ground_state": {"method": "r²SCAN+rVV10", "program": "dft", "energy_above_hull_meV_per_atom": 25, "magnetic_order": "ferrimagnetic", "kind_of_order_is_decided_in_this_method": false}, "notes_on_the_results": {"notes": ["The remaining notes are on the crystal's structure and ground state.", "The magnetic order is undecided, since a rougher run with opposed spins, which are slight within the atomic spheres, ended near or below parallel spins and wasn't followed up.", "In its magnetic order, a distortion shifts atoms by up to 0.04 Å, which is averaged out in the structure that is given.", "In r²SCAN+rVV10, a gap as narrow as this crystal's is often half the real one, or less."]}, "run_times": {"this_property": ["r²SCAN+rVV10 single point with band energies, 7 runs (14 atoms, 60 k-points, spin-polarised): from 41 s (bands at 2 k-points) to 3.0 min (bands at 320 k-points) on 16 vCPUs (AMD EPYC), summing to 14 min.", "BoltzTraP2, band interpolation and Boltzmann transport (14 atoms, 16 bands, 579 irreducible k-points): 25 s on 4 vCPUs (Intel Xeon).", "Together these used 3.7 vCPU-hours."]}}